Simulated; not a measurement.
{"formula": "IrF3", "space_group": "C2/m", "property": "relaxed structure and formation energy", "method": {"name": "r²SCAN+rVV10", "program": "our DFT code", "known_error": "On layered crystals in our tests, it missed measured formation enthalpies by 0.08 eV per atom and volumes by 1.9% on average; but in 131 F-rich crystals, r²SCAN+rVV10, mostly without a U, made every volume smaller than the measured one, by 6% on average. Its competing phases and elements may have used any of our builds. Put on one zero, their energies agreed within 0.13 meV per atom in nine of ten, but about one magnetic run in fifty ended in another state."}, "notes": ["The values with spin–orbit coupling rest on a further run, with no atom moved. All the others leave it out. In our tests on six compounds, our DFT code and VASP differed by 0.01 eV per atom on average in the coupling's effect on the formation energy.", "The hull is built from a list of measured and predicted phases of these elements, in the same method. Most of those were relaxed by a learned potential and then loosely by DFT, which in a few left the potential's cell as it was.", "In our tests the cohesive energies of 22 transition metals missed by 0.4 eV per atom on average, and a compound carries its elements' errors in proportion.", "A label such as F1 counts that element's sites, in the structure's order.", "The formation energy is relative to fcc Ir and F₂ molecules.", "In our tests on compounds of Rh, Ir, Pd, Pt or Au with oxygen or a halogen, the gap in r²SCAN+rVV10 was typically 30 to 50% narrower than HSE06's, which may itself be too wide."], "structure": {"cell": {"a": 5.395, "b": 9.335, "c": 4.595, "beta": 113.08}, "sites": [["Ir", "4g", 0, 0.1665, 0], ["F", "4i", 0.2299, 0, 0.2341], ["F", "8j", 0.2483, 0.1736, 0.7664]], "relaxed_in": "r²SCAN+rVV10", "before_relaxation": {"source": "a calculated one from the Open Quantum Materials Database", "space_group": "C2/m", "cell": {"a": 5.312, "b": 9.191, "c": 4.458, "beta": 113.7}, "sites": [["Ir", "4g", 0, 0.1661, 0], ["F", "4i", 0.2424, 0, 0.2502], ["F", "8j", 0.2469, 0.1701, 0.7529]]}}, "values": {"formation_energy_eV_per_atom": -1.443, "energy_above_hull_meV_per_atom": 102, "cohesive_energy_eV_per_atom": 4.01, "band_gap_eV": 2.07, "gap_is_direct": false, "least_direct_gap_eV": 2.3, "density_g_per_cm3": 7.78, "volume_Å3_per_atom": 13.3, "magnetic_order": "none", "formation_energy_with_spin_orbit_eV_per_atom": -1.472, "band_gap_with_spin_orbit_eV": 2.0, "least_direct_gap_with_spin_orbit_eV": 2.17, "dimensions_of_bonding": 2, "is_polar": false, "nearest_neighbours_Å": {"Ir–F": 2.02}, "neighbours": {"Ir": "6 F at 2.02 Å [IrF₆ octahedron, angles 79 to 98°]", "F1": "2 Ir at 2.02 Å (101° apart)", "F2": "2 Ir at 2.02 Å (101° apart)"}, "shortest_distances_of_other_pairs_Å": {"Ir–Ir": 3.11}, "lowest_mixture_of_other_formulas": [{"formula": "IrF4", "space_group": "Fdd2", "share_of_atoms": 0.938, "formation_energy_eV_per_atom": -1.592, "structure_is_from": "the Materials Project"}, {"formula": "Ir", "share_of_atoms": 0.062}], "energy_above_that_mixture_meV_per_atom": 49}, "measured": ["Measured on Ir2F6 (R-3c): formation enthalpy -1013 kJ/mol (0 K).", "Measured on Ir2F6 (R-3c): formation enthalpy -1013 kJ/mol, or -1.312 eV/atom (0 K).", "Measured on IrF3 (R-3c): volume 12.13 Å³/atom (diffraction)."], "notes_on_the_results": {"notes": ["DFT reaches this structure both by itself and after a learned potential has taken the relaxation's first steps. No distortion of lower symmetry was looked for, except any that an order of spins or orbitals brings, so the crystal may be unstable against one.", "Through its 6 F, Ir shares edges with 3 Ir.", "The strongest bonds, judged by their lengths, form layers, and the shortest contact between those is F–F at 2.83 Å.", "The crystal lies 102 meV per atom above another structure of this formula, a measured one (COD 2310601) in space group R-3c. That structure has a formation energy of −1.545 eV per atom and 11.8 Å³ per atom, and is listed with 8 atoms in its primitive cell. On its own mesh of k-points, that structure's gap is 1.7 eV in r²SCAN+rVV10.", "No moments survive from a start with parallel spins.", "The band gap is indirect, from a point near k = (0, 0.33, 0) to a point near k = (0.71, 0, −0.31). The least direct gap lies at a point near k = (0.54, 0, −0.19). Here k is in the reciprocal axes of the conventional cell."]}, "run_times": {"relaxation_and_ground_state": ["The learned potential PET-MAD, first guess at the structure, which DFT may not use (8 atoms): 15 s on 4 vCPUs (AMD EPYC).", "Our DFT code, r²SCAN+rVV10 single point, 3 runs (8 atoms): from 7 s (60 k-points) to 9 s (100 k-points, spin-polarised) on 4 vCPUs (Intel Xeon), summing to 24 s.", "Our DFT code, r²SCAN+rVV10 relaxation, 4 runs (8 atoms): from 11 s (60 k-points, 5 steps) to 19 s (100 k-points, 8 steps) on 4 vCPUs (Intel Xeon), summing to 55 s.", "Our DFT code, r²SCAN+rVV10 relaxation (8 atoms, 392 k-points, 2 steps): 10 s on 16 vCPUs (Intel Xeon).", "Our DFT code, r²SCAN+rVV10 single point with band energies (8 atoms, 96 k-points, bands at 188 k-points): 5 s on 16 vCPUs (AMD EPYC).", "Our DFT code, r²SCAN+rVV10 single point with band energies, 2 runs (8 atoms, 96 k-points): 8 s (bands at 10 k-points) and 10 s (bands at 30 k-points) on 4 vCPUs (Intel Xeon).", "Our DFT code, r²SCAN+rVV10+SOC single point with band energies (8 atoms, 60 k-points, bands at 14 k-points): 4 s on 16 vCPUs (AMD EPYC).", "Together these used 13 vCPU-minutes."]}}